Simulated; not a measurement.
{"fragment": "CH2N", "formula": "CH2N", "face": "hexagonal MoSi₂(10-11)", "about": "Part of a network of reactions for the thermal atomic layer deposition of MoSi2 on itself. The slab was cut from the crystal at rev-vdW-DF2's lattice (a = 4.612, c = 6.600 Å), and is 6.8 Å thick, with its lowest 45% of atoms held and Si outermost. In rev-vdW-DF2 it had the lowest surface energy, by only 0.7%, of 24 endings of 6 low-index faces that aren't polar, each in its smallest cell, at chemical potentials midway between those of the film's equilibria with its two neighbouring solids. In rev-vdW-DF2's tests of this slab with Cl, CO and an adatom, a finer k-mesh than the energies' moved an energy of adsorption by up to 0.02 eV (1.5%), a wider cell (where the site was the same) by 0.02 eV (1.3%), and more held layers by 0.03 eV (2.0%), where the percentages are of those energies' mean size. The solid MoSi2 of a cycle's reactions is the usual form, against which this one's static energy is +0.028 eV an atom in rev-vdW-DF2. The film is taken to be this form of the crystal, though it may grow in another, or be amorphous.", "method": "Plane-wave PAW DFT. rev-vdW-DF2 made the structures and vibrations, from starts that learned potentials proposed, and r²SCAN+rVV10, optB88-vdW and RPBE are single points on those structures. optB88-vdW is close kin to rev-vdW-DF2, so their agreement shows little, and RPBE has no dispersion, so it binds large fragments too weakly. A star marks what is adsorbed. Each fragment is alone in its cell on a clean face, where a film that grows is crowded and rough. Energies are electronic, with no zero-point energy unless they say so. The slab is Mo18Si42, with its lowest 27 atoms held, in a cell of 1.07 nm² by 22.5 Å, with a dipole correction. Its k-mesh is 2×2 shifted for structures and 3×3 for energies, which are extrapolated from a Gaussian smearing of 0.2 eV. Each energy had a search for lower electronic states. rev-vdW-DF2's also tested for a magnet, and the other methods have spin only where it found one. Free molecules and solids were relaxed in rev-vdW-DF2 too, in cells and meshes of their own, and each method has one cutoff for them and the slab. Atoms count as bonded within 1.22 times the sum of their covalent radii plus 0.1 Å, and hollows of different stacking aren't told apart. Wavenumbers are with the slab held still, so by the reduced mass the stretch of a bond to one of its atoms is too low, by up to about half where that atom is much the lighter.", "search": "The learned potential PET-MAD relaxed 40 starts, which were made by docking it at random sites. It then tried 16 changes to the lowest. Another learned potential relaxed 96 more starts. DFT relaxed 2 of the proposed structures.", "known_errors": ["Against 9 binding energies of H, O and small molecules on Ru, Rh and Ir, derived from measurements, the mean absolute error was 0.33 eV (29% of the mean size) in rev-vdW-DF2, 0.49 (43%) in r²SCAN+rVV10, 0.33 (29%) in optB88-vdW and 0.29 (25%) in RPBE. In rev-vdW-DF2, all of them were too strong. RPBE's error is mostly that of NH₃ and two alkanes, which it binds too weakly or not at all. In rev-vdW-DF2, 7 differences between them of over 0.2 eV (0.61 on average) were 25% off, and 100% had the right sign. So rev-vdW-DF2 missed our pass mark (0.2 eV and 25%, with differences under 50% off and 85% right in sign). Trends between faces are barely tested. No measured case had a halogen, a precursor or a large ligand, or was on Mo or a compound.", "A random 75 early fragments were searched again, about three times as hard and from another seed. In rev-vdW-DF2 that found a state over 0.1 eV lower (3% of a mean formation energy) in 6 of them, by at most 0.8 eV. The larger ones among them had had about 50 to 65 starts on PET-MAD, where later ones have 112."], "first_starts_that_became_something_else_on_PET-MAD": {"HCN* + H*": 2}, "formation_energy_eV": {"reaction": "CH4(g) + NH3(g) → CH2N* + 2.5 H2(g)", "rev-vdW-DF2": 0.85, "r²SCAN+rVV10": 0.99, "optB88-vdW": 0.78, "RPBE": 1.81, "range": "1.03 eV, 93% of their mean size (0.21 eV without RPBE)", "signs": "agree"}, "in_rev-vdW-DF2": {"bonded": "C to 1 Si; N to 1 Mo and 2 Si", "bonds_to_the_slab_Å": {"C1–Si(s)": [1.95], "N4–Si(s)": [1.81, 1.84], "N4–Mo(s)": [2.24]}, "own_bonds_Å": {"C1–H2": 1.1, "C1–H3": 1.1, "C1–N4": 1.48}, "bader_charge_e": -2.02, "bader_charges_e": {"C1": -0.32, "H2": 0.04, "H3": 0.03, "N4": -1.77}, "work_function_eV": {"clean": 5.07, "with_it": 4.8}, "d_band_centre_of_the_bonded_atoms_when_clean_eV": -0.28, "largest_move_of_a_slab_atom_Å": 0.57, "poses_and_their_eV_above_it_on_the_structures_mesh": [["C to 1 Si; N to 1 Mo and 2 Si", 0.0], ["N to 1 Mo and 1 Si", 0.02]], "structure_Å": "C1 0.00 0.00 0.87; H2 -0.08 1.02 1.29; H3 -0.02 -0.73 1.70; N4 1.24 -0.10 0.07; Si(s) -1.39 -0.26 -0.47; Mo(s) 0.91 1.07 -1.81; Si(s) 1.79 -1.35 -1.11; Si(s) 2.79 0.89 0.12"}, "run_times": ["a search for a fragment's poses with the learned potential PET-MAD (64 atoms): 184 s on 16 vCPUs (Intel Xeon).", "relaxations with a learned potential, and not DFT (64 atoms): 17 s on one shared H100.", "rev-vdW-DF2 relaxation of a slab, 3 runs (60 to 64 atoms): 35 to 170 s each on 16 vCPUs (AMD EPYC, Intel Xeon).", "rev-vdW-DF2 single point on a slab, with a search for lower electronic states, 4 runs (60 to 64 atoms): 17 to 445 s each on 16 vCPUs (AMD EPYC, Intel Xeon).", "r²SCAN+rVV10 single point on a slab, with a search for lower electronic states, 2 runs (60 to 64 atoms): 61 to 88 s each on 16 vCPUs (AMD EPYC).", "optB88-vdW single point on a slab, with a search for lower electronic states, 2 runs (60 to 64 atoms): 64 to 101 s each on 16 vCPUs (Intel Xeon).", "RPBE single point on a slab, with a search for lower electronic states, 2 runs (60 to 64 atoms): 34 to 42 s each on 16 vCPUs (Intel Xeon).", "rev-vdW-DF2 force constants of an adsorbate by finite differences in the DFT code (64 atoms): 177 s on 16 vCPUs (AMD EPYC)."]}